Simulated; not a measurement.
{"formula": "VCo3Zn2", "space_group": "Cmmm", "property": "Bader charges", "method": {"name": "r²SCAN, with Bader's analysis of the density", "program": "our DFT code", "known_error": "In our tests on over 100 crystals, our DFT code's and VASP's mean charges of an element differed by 0.01 e in the median, and by about 0.3 e at most, in perchlorates, where our DFT code's match a calculation with all the electrons."}, "notes": ["Sites are numbered by element in the order of the structure's list, and are given only where an element's atoms differ by 0.05 e or more.", "A Bader charge is not an oxidation state: in a salt it's usually smaller, and in an alloy it also counts how the atoms share the space.", "Our own script averages the atoms' charges, and gives any maximum of the density on a bond between two like atoms of a non-metal or metalloid to those atoms.", "Electrons between the atoms, as in an electride, count as an atom's unless the density has a maximum there.", "The remaining notes are on the crystal's structure and ground state.", "r²SCAN puts the magnetic metals Cr, Fe and Co too low in energy beside many of their compounds, so one that has been made can seem unstable, most of all where that element is among its competing phases.", "r²SCAN can give a metal moments that are too large, or that the real one lacks, and can choose the wrong order."], "values": {"mean_charges_e": {"V": 1.04, "Co": -0.4, "Zn": 0.08}, "charges_of_unlike_sites_e": {"Zn1": 0.1, "Zn2": 0.14, "Zn3": 0.04}, "mean_basin_volumes_Å3": {"V": 9.4, "Co": 12.5, "Zn": 11.5}}, "structure": {"cell": {"a": 4.086, "b": 12.275, "c": 5.594}, "sites": [["V", "4i", 0, 0.1607, 0], ["Co", "4k", 0, 0, 0.2478], ["Co", "8n", 0, 0.3284, 0.2381], ["Zn", "2b", 0.5, 0, 0], ["Zn", "2c", 0.5, 0, 0.5], ["Zn", "4j", 0, 0.1668, 0.5]], "relaxed_in": "r²SCAN", "starting_structure": "a calculated one from the Alexandria database"}, "ground_state": {"method": "r²SCAN", "program": "our DFT code", "energy_above_hull_meV_per_atom": 34, "magnetic_order": "antiferromagnetic"}, "run_times": {"this_property": ["Our DFT code, r²SCAN single point with Bader charges (12 atoms, 576 k-points, spin-polarised): 1.8 min on 16 vCPUs (AMD EPYC)."]}}